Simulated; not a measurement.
{"material": "amorphous In₆₃Sn₂₀Ga₁₇ oxide", "family": "amorphous oxide semiconductors", "design": {"base": "In", "second": "Sn", "second_percent": 20, "third": "Ga", "third_percent": 17, "fourth": null, "fourth_percent": 0}, "nominal_atomic_percent": {"Ga": 6.54, "In": 24.23, "O": 61.54, "Sn": 7.69}, "method": "The learned potential PET-MAD-S 1.6 cooled 6 melts of about 102 atoms (starting temperature 3100 to 3700 K) at 67 to 250 K/ps, with its pressure corrected to DFT's, to 45% of their starting temperature, and then to 300 K in a few ps. r²SCAN+rVV10 then relaxed each glass's atoms and volume at 0 K. Springs kept the hot anions from pairing. So fast a quench leaves more disorder than a real glass has, and the composition may really crystallise or unmix. VASP then calculated the cells in r²SCAN+rVV10 at one k-point, without spin. A cell counts as relaxed if no force is over 0.15 eV/Å. A learned potential proposes how the ions follow a strain or a field, and directions in which it slides are pinned. That can leave one cell's modulus a fifth too high. The moduli are Voigt's averages, an upper bound. Neighbours are counted within 1.32 times the cation's usual distance to its three nearest anions, and their means are over the cations. The mean bond length averages each kind of bond's median. The formation energy is from the elements' crystals and molecules, whose runs had their own cutoff and k-meshes, with no correction. The electrons' responses are plain r²SCAN's. ε∞ is from our DFT code, by perturbation theory on a 3×3×3 mesh, with the cells as VASP had relaxed them. The ions' part of κ is VASP's, with Born charges from a finite field at one k-point. The spectrum is VASP's, of independent electrons on a 3×3×3 mesh, with the empty bands raised by HSE06's shift. Tauc's line is fitted where α is 30,000 to 200,000 per cm, and no gap is given where it ends well below the cells' lowest transitions. The index is at 633 nm, from our DFT code's ε∞, with that spectrum's dispersion.", "check_against_measurements": {"summary": "Against measurements on dense films and bulk glasses of oxides and oxynitrides, this method's mean error, and its root-mean-square error in a change, were: density 1% low and 5% (45 cases); Young's modulus 18% low and 21% (29 cases); index 1% high and 3% (34 cases); dielectric constant κ 3% low and 37% (76 cases); Tauc gap 13% low and 23% (31 cases, and 1 with no value). Over amorphous materials of all sorts, they were 1% high and 2% for 50 bond lengths, and 1% high and 13% for 53 coordination numbers. No formation energy or thermal conductivity was compared. Those cases had ε∞ from VASP's finite field at one k-point, so the index and κ with our DFT code's ε∞ haven't been compared with measurements.", "properties": {"density": {"bar": "met", "least_change_taken_as_resolved": "12%"}, "Young's modulus": {"bar": "missed, with an error in a change of 21% (23% among films), against a bar of 11% and 64% for predicting no change", "least_change_taken_as_resolved": "26%"}, "refractive index": {"bar": "missed, with an error in a change of 4.1% among films, against a bar of 3.5% and 19% for predicting no change", "least_change_taken_as_resolved": "7%"}, "dielectric constant κ": {"bar": "missed, with an error in a change of 37% (45% among films), against a bar of 15% and 90% for predicting no change", "least_change_taken_as_resolved": "57%"}, "mean bond length": {"bar": "missed, with an error in a change of 2.7% among films, against a bar of 2% and 22% for predicting no change", "least_change_taken_as_resolved": "4%"}, "mean coordination number": {"bar": "missed, with an error in a change of 13% (15% among films), against a bar of 10% and 69% for predicting no change", "least_change_taken_as_resolved": "17%"}}}, "density_g_per_cm3": {"mean": 6.677, "standard_error": 0.042, "cells": 6}, "youngs_modulus_gpa": {"mean": 118.917, "standard_error": 3.269, "cells": 6}, "refractive_index": {"mean": 2.154, "standard_error": 0.012, "cells": 4}, "static_dielectric_constant": {"mean": 16.118, "standard_error": 1.107, "cells": 4}, "mean_coordination": {"mean": 5.6, "standard_error": 0.061, "cells": 6}, "mean_bond_length_angstrom": {"mean": 2.111, "standard_error": 0.005, "cells": 6}, "formation_energy_ev_per_atom": {"mean": -1.818, "standard_error": 0.005, "cells": 6}, "reuss_lower_bound_on_youngs_modulus_gpa": 106.559, "neighbours": {"Ga": {"O": {"number": 4.55, "median_distance_angstrom": 1.902}}, "In": {"O": {"number": 5.797, "median_distance_angstrom": 2.168}}, "O": {"Ga": {"number": 0.484, "median_distance_angstrom": 1.902}, "In": {"number": 2.282, "median_distance_angstrom": 2.168}, "Sn": {"number": 0.734, "median_distance_angstrom": 2.072}}, "Sn": {"O": {"number": 5.872, "median_distance_angstrom": 2.072}}}, "notes_on_the_results": {"remarks": ["1 of the 6 melts showed Bragg peaks at first, and ended amorphous only when cooled again, faster.", "HSE06's highest filled and lowest empty levels at Γ, which may be a defect's, lie 2.17, 1.89, 2.17, 2.50 eV apart in the cells. It puts the six levels on each side of the gap 1.10 eV further apart, on average, than r²SCAN does.", "No Tauc gap is given, since the fitted line ends below the cells' lowest transitions.", "The cells' own indices are 2.143, 2.178, 2.169, 2.124, and those cells' mean density is 6.655 g/cm³.", "These cells' mean spectrum absorbs at the index's wavelength (α is about 2,000 cm⁻¹), so that figure is the real part."]}, "run_times": ["r²SCAN response to a field in our DFT code, 4 runs (99 to 104 atoms): 28 to 37 s each on one H100."]}